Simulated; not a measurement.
{"formula": "RbGdHgS3", "space_group": "Cmcm", "property": "refractive index and optical absorption", "method": {"name": "r²SCAN+rVV10 by independent particles, moved to HSE06's gap, without excitons, local fields, phonons or spin–orbit coupling", "program": "dft", "known_error": "We have no test on magnets, and in our tests on 54 other crystals with direct gaps over 1.2 eV, it missed the refractive index measured below the gap by 3% on average."}, "notes": ["The onsets share the error of HSE06's gap. In our tests on 150 semiconductors to which it gave 1 to 4 eV, HSE06 missed the measured gap by 0.3 eV on average, and was up to about 1 eV too narrow in ionic ones.", "The remaining notes are on the crystal's structure and ground state.", "The gap in r²SCAN+rVV10 is typically 20 to 30% too narrow, by our tests.", "r²SCAN+rVV10 can choose the wrong magnetic order, or give one to a crystal that really has none."], "structure": {"cell": {"a": 4.13, "b": 14.609, "c": 10.701}, "sites": [["Rb", "4c", 0, 0.2624, 0.25], ["Gd", "4a", 0, 0, 0], ["Hg", "4c", 0, 0.5536, 0.25], ["S", "4c", 0, 0.9399, 0.25], ["S", "8f", 0, 0.3737, 0.5425]], "relaxed_in": "r²SCAN+rVV10", "starting_structure": "a calculated one, made by putting other elements into a structure from the Materials Project or the Crystallography Open Database and relaxing it with the learned potential PET-OMat"}, "values": {"refractive_index_at_long_wavelengths": 2.3, "electronic_permittivity": 5.28, "refractive_index_at_589_nm": 2.43, "refractive_index_at_589_nm_by_polarisation": {"along a": 2.43, "along b": 2.31, "along c": 2.54}, "birefringence_at_long_wavelengths": 0.193, "birefringence_at_589_nm": 0.234, "abbe_number": 12, "onset_of_direct_absorption_at_1_per_μm_eV": 2.97, "onset_above_band_gap_eV": 0.04, "onset_of_direct_absorption_at_10_per_μm_eV": 3.72, "direct_absorption_at_589_nm_per_μm": 0, "efficiency_of_an_ideal_solar_cell_0.5_μm_thick_by_direct_absorption_percent": 4.8}, "ground_state": {"method": "r²SCAN+rVV10", "program": "dft", "energy_above_hull_meV_per_atom": 24, "magnetic_order": "antiferromagnetic"}, "notes_on_the_results": {"notes": ["Every transition is moved up by 0.64 eV, which makes the least direct gap 2.93 eV, as in HSE06. That is also its band gap.", "The transition across r²SCAN+rVV10's least direct gap is allowed: its Kane energy 2|p|²/m is 2.82 eV, as a mean over polarisations (4.7 along a, 3.8 along b and 0.00 along c). That is summed over the 2 transitions within about 0.03 eV of the lowest. Another strong transition lies only 0.13 eV higher, and isn't counted.", "Some polarisation reaches 1 per μm at 2.95 eV, and at 3.08 eV all of them do, a spread of 0.13 eV. By axis, it is first reached at 2.95 eV along a, 2.95 eV along b and 3.08 eV along c.", "Up to 10 eV, the mean ε₂, smoothed by 0.1 eV, has peaks of 7.6 at 4.8 eV, 7.0 at 6.5 eV and 5.9 at 8.0 eV.", "Sunlight (AM1.5G) offers 2.3 mA/cm² above the band gap of 2.93 eV, of which a film 500 nm thick on a mirror, with no reflection at its front, absorbs 2.0. With only the radiative loss of a perfect absorber with that gap, a film's efficiency would be 4.8%.", "In a magnet one shift for all transitions is crude, and those within an ion's own shell, which colour many such crystals, are missing. If p, d or f levels of Hg form a band edge, spin–orbit coupling mixes them, which can shrink the spread between polarisations. r²SCAN+rVV10 misplaces the f levels of Gd, so the transitions from or to them are unreliable."]}, "run_times": {"this_property": ["HSE06 single point with band energies (24 atoms, 12 k-points, bands at 6 k-points, spin-polarised): 52 s on 32 vCPUs (Intel Xeon).", "r²SCAN+rVV10 single point with independent-particle optics (24 atoms, 72 k-points, 294 bands, k·p interpolation between the k-points, spin-polarised): 5.2 min on 16 vCPUs (Intel Xeon).", "r²SCAN+rVV10 single point with independent-particle optics (24 atoms, 72 k-points, 1 k-point for the optics, 91 empty bands, spin-polarised): 1.8 min on 16 vCPUs (Intel Xeon).", "Together these used 2.3 vCPU-hours."]}}